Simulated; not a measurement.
{"formula": "AgAlS2", "space_group": "I-42d", "property": "surface energy and band edges", "of": {"face": "(1 0 2)", "termination": "S, with Ag2Al2S2 at 0.17 Å beneath it as cut"}, "method": {"name": "r²SCAN on a slab, with HSE06 for the band edges that are marked so", "program": "dft", "known_error": "In our tests on ten faces, ionisation energies were on average 0.4 eV off in HSE06 and 0.8 in r²SCAN, and up to 1.1 and 1.7 too low (MgO), and seven faces' affinities 0.3 and 0.4 eV off on average, and up to 0.9 and 1.2; the surface energy is untested."}, "notes": ["The band edges are the crystal's own, and leave out the face's states in the gap.", "The cut breaks 4.5 Ag–S (2.57 Å) and 4.5 Al–S (2.26 Å) bonds per nm², for the two new faces together.", "The slab is bare and stoichiometric. A learned potential (PET-OMat) chose its cut and starting positions, from which r²SCAN relaxed it, with its middle held. A reconstruction may have been missed.", "The remaining notes are on the crystal's structure and ground state.", "r²SCAN puts Cu's and Ag's filled d levels too high, so such a compound's gap is typically 0.6 to 1.1 eV too narrow, and can close."], "structure": {"cell": {"a": 5.731, "c": 10.342}, "sites": [["Ag", "4a", 0, 0, 0], ["Al", "4b", 0, 0, 0.5], ["S", "8d", 0.2952, 0.25, 0.125]], "relaxed_in": "r²SCAN", "starting_structure": "a measured one from the Crystallography Open Database", "slab": {"atoms": 72, "thickness_A": 17.3, "surface_cell": {"a": 5.73, "b": 15.44, "gamma": 90.0}}}, "values": {"surface_energy_J_per_m2": 0.62, "ionisation_energy_eV": 6.42, "electron_affinity_eV": 3.91, "ionisation_energy_hse06_eV": 6.93, "electron_affinity_hse06_eV": 3.77, "gap_at_face_eV": 1.89, "filled_surface_states_above_valence_top_eV": 0.62, "tensile_surface_stress_averaged_over_directions_N_per_m": 0.2, "outer_atoms_move_out_from_slab_middle_A": {"S": 0.35}}, "ground_state": {"method": "r²SCAN", "program": "dft", "energy_above_hull_meV_per_atom": 0, "magnetic_order": "none"}, "run_times": {"this_property": ["The learned potential PET-OMat, first guess at the structure, which DFT may not use (8 atoms): 11 s on 4 vCPUs (Intel Xeon).", "The learned potential PET-OMat, screening and relaxations of candidate slabs, 3 runs (at most 128 atoms): from 78 s (1 face) to 6.2 min (13 faces) on 16 vCPUs (AMD EPYC), summing to 9.0 min.", "r²SCAN single point, 6 runs (cell with vacuum): from 16 s (24 atoms, 16 k-points) to 2.0 min (72 atoms, 8 k-points) on 16 vCPUs, summing to 5.3 min.", "r²SCAN single point, 7 runs: from 8 s (8 atoms, 80 k-points) to 1.9 min (48 atoms, 3 k-points, cell with vacuum) on 4 vCPUs, summing to 4.1 min.", "r²SCAN relaxation in a fixed cell, 6 runs (cell with vacuum): from 43 s (24 atoms, 9 k-points, 4 steps) to 5.6 min (72 atoms, 6 k-points, 5 steps) on 16 vCPUs, summing to 13 min.", "r²SCAN single point with band energies, 3 runs (cell with vacuum): from 99 s (32 atoms, 16 k-points, bands at 29 k-points) to 8.2 min (72 atoms, 8 k-points, bands at 18 k-points) on 16 vCPUs, summing to 12 min.", "r²SCAN single point with band energies (8 atoms, 75 k-points, bands at 1 k-point): 7 s on 4 vCPUs (Intel Xeon).", "HSE06 single point with band energies (8 atoms, 75 k-points, bands at 2 k-points): 25 s on 16 vCPUs (AMD EPYC).", "HSE06 single point, 3 runs (cell with vacuum): from 1.9 min (24 atoms, 4 k-points) to 8.3 min (48 atoms, 3 k-points) on 16 vCPUs (AMD EPYC), summing to 13 min.", "Together these used 14 vCPU-hours.", "These runs were for 3 cuts of its faces together."]}}